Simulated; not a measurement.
{"formula": "YNbO4", "space_group": "C2/c", "property": "lattice thermal conductivity", "of": {"temperature_K": 300}, "method": {"name": "the phonons' Boltzmann equation with three-phonon, four-phonon and isotope scattering, and wave-like tunnelling between branches, on forces from r²SCAN", "program": "The DFT code, phono3py 4.13 and FourPhonon 1.3, with our own scripts for the force constants", "known_error": "In our test of r²SCAN near 300 K on 44 crystals that are bonded in three dimensions, it lay typically 13% above single crystals' measured values and 50% above polycrystals', and one in ten was off by a factor of 2."}, "notes": ["The conductivity is a mean over directions, for the perfect lattice as it is at 0 K, whether or not that survives to this temperature.", "The force constants were fitted to the forces in 118 randomly displaced supercells, with Born charges found by perturbation theory with r²SCAN.", "The strongest bonds set the cubic forces' share, which says little of a loosely held atom.", "The carriers' medians are weighted by the heat that each mode carries, and that of the free path needn't be the product of the other two. These medians follow whichever modes still carry the heat, so more scattering can raise them.", "Branches are counted from the lowest at each wavevector.", "The phonons' mesh has 770 wavevectors, and a listed mode's share of the heat is that of all its equivalent wavevectors together. The modes nearest Γ also stand for the longer waves that the mesh misses, so their shares, and those of the lowest frequencies, depend on the mesh.", "Tunnelling between branches is in the conductivity, and is left out of the shares of the heat and of the medians. Tunnelling isn't calculated again for any figure in grains, with one isotope or without four-phonon scattering.", "The grains' walls are taken to scatter every phonon.", "Wavevectors q are in the reciprocal axes of the conventional cell.", "The remaining notes are on the crystal's structure and ground state.", "In a wide-gap oxide of Ti, V, Nb, Ta, Mo or W, the gap in r²SCAN is typically 0 to 15% below the measured edge of absorption, by our tests."], "values": {"conductivity_W_per_m_K": 5.0, "conductivity_by_axis_W_per_m_K": {"a": 5.5, "b": 4.0, "c": 5.5}, "isotopically_pure_conductivity_W_per_m_K": 5.0, "conductivity_in_100_nm_grains_W_per_m_K": 3.9, "lattice_thermal_diffusivity_mm2_per_s": 2.0, "isochoric_heat_capacity_MJ_per_m3_K": 2.55, "heat_carriers": {"median_free_path_nm": 14, "median_speed_km_per_s": 3.2, "median_lifetime_ps": 3.8, "percent_of_heat_capacity_that_carries_half_the_heat": 1.3}, "frequency_below_which_heat_is_carried_cm-1": {"50%": 82, "90%": 294}, "percent_of_heat_by_frequency_cm-1": {"0 to 50": 25, "50 to 100": 35, "100 to 150": 14, "150 to 200": 10, "200 to 250": 5, "250 to 300": 2, "300 to 350": 2, "350 to 400": 2, "400 to 450": 1, "over 450": 4}, "percent_of_heat_by_branch": {"1": 16, "2": 28, "3": 24, "4": 2, "5": 3, "6": 4, "7 to 36": 23}, "modes_that_carry_the_most_heat": [{"branch": 3, "at": "q = (1/7, 0, 0)", "equivalent_wavevectors": 2, "frequency_cm-1": 64, "speed_km_per_s": 7.0, "lifetime_ps": 19, "percent_of_heat": 3.0}, {"branch": 3, "at": "q = (0, 1/5, 0)", "equivalent_wavevectors": 2, "frequency_cm-1": 39, "speed_km_per_s": 6.3, "lifetime_ps": 30, "percent_of_heat": 3.0}, {"branch": 2, "at": "q = (1/7, 0, −1/11)", "equivalent_wavevectors": 2, "frequency_cm-1": 30, "speed_km_per_s": 4.3, "lifetime_ps": 52, "percent_of_heat": 2.8}, {"branch": 3, "at": "q = (0, 0, 1/11)", "equivalent_wavevectors": 2, "frequency_cm-1": 56, "speed_km_per_s": 6.8, "lifetime_ps": 17, "percent_of_heat": 2.6}, {"branch": 3, "at": "q = (1/7, 1/5, 0)", "equivalent_wavevectors": 4, "frequency_cm-1": 71, "speed_km_per_s": 6.4, "lifetime_ps": 10, "percent_of_heat": 2.1}, {"branch": 2, "at": "q = (0, 0, 1/11)", "equivalent_wavevectors": 2, "frequency_cm-1": 29, "speed_km_per_s": 4.3, "lifetime_ps": 32, "percent_of_heat": 1.9}, {"branch": 2, "at": "q = (1/7, 1/5, −1/11)", "equivalent_wavevectors": 4, "frequency_cm-1": 35, "speed_km_per_s": 4.0, "lifetime_ps": 25, "percent_of_heat": 1.9}, {"branch": 2, "at": "q = (0, 1/5, 1/11)", "equivalent_wavevectors": 4, "frequency_cm-1": 38, "speed_km_per_s": 3.6, "lifetime_ps": 26, "percent_of_heat": 1.8}], "heat_capacity_weighted_anharmonic_linewidth_percent_of_frequency": 2.4, "cubic_forces_at_classical_thermal_displacements_percent_of_harmonic": 14, "four_phonon_percent_of_heat_carrying_phonons_scattering": 8, "tunnelling_percent_of_conductivity": 9}, "structure": {"cell": {"a": 7.084, "b": 10.985, "c": 5.093, "beta": 131.81}, "sites": [["Y", "4e", 0, 0.1285, 0.25], ["Nb", "4e", 0, 0.6081, 0.25], ["O", "8f", 0.1604, 0.2896, 0.6617], ["O", "8f", 0.2469, 0.4675, 0.2017]], "relaxed_in": "r²SCAN", "starting_structure": "a measured one from the Crystallography Open Database"}, "ground_state": {"method": "r²SCAN", "program": "dft", "energy_above_hull_meV_per_atom": 0, "magnetic_order": "none"}, "notes_on_the_results": {"notes": ["The conductivity would be 8% higher without four-phonon scattering, and 1% lower in the relaxation-time approximation.", "Our own correction for the longest sound waves, which phono3py's mesh samples poorly, gives 12% of the conductivity.", "A separate calculation of its harmonic spectrum, by frozen waves, found no imaginary mode at its own wavevectors."]}, "run_times": {"this_property": ["Drawing of randomly displaced supercells: 3 s on 4 vCPUs (Intel Xeon).", "r²SCAN single point, 90 runs: from 6 s (36 atoms, 4 k-points) to 38 s (60 atoms, 4 k-points) on 4 vCPUs, summing to 29 min.", "r²SCAN single point, 32 runs (60 atoms): from 9 s (6 k-points) to 32 s (12 k-points) on 16 vCPUs, summing to 7.1 min.", "r²SCAN DFPT permittivity and Born charges with their ground state (12 atoms, 75 k-points): 52 s on 16 vCPUs (Intel Xeon).", "phono3py and FourPhonon, phonon Boltzmann transport with three-phonon scattering and randomly sampled four-phonon processes, after a fit of force constants to given forces (12 atoms, 770 three-phonon q-points): 5.4 min on 16 vCPUs (AMD EPYC).", "Together these used 5.5 vCPU-hours."]}}